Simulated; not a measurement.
{"formula": "KPuS2", "space_group": "R-3m", "property": "band gap", "method": {"name": "HSE06, without phonons or spin–orbit coupling", "program": "dft", "known_error": "We have no test on such magnets, and in our tests on four magnetic dioxides of actinides HSE06 missed the measured gap by 0.3 eV on average."}, "notes": ["The least direct gap is taken within one spin.", "HSE06 with spin–orbit coupling isn't set up here for magnets.", "Spin–orbit coupling, which is left out, splits a partly filled f shell, and may change this gap markedly.", "Coordinates of k are in the reciprocal axes of the conventional cell.", "The remaining notes are on the crystal's structure and ground state.", "A partly filled 5f shell has several states in r²SCAN, and a calculation can end in one that is up to 0.1 eV per atom above the lowest, with another gap and another ranking of the magnetic orders.", "r²SCAN puts the filled 5f levels of plutonium too high and the empty ones too low, so the real gap may be much wider than r²SCAN's.", "r²SCAN+rVV10 can choose the wrong magnetic order, or give one to a crystal that really has none."], "caution": "The crystal's structure or ground state is in some doubt; see the notes after the results.", "structure": {"cell": {"a": 4.143, "c": 21.653}, "sites": [["K", "3a", 0, 0, 0], ["Pu", "3b", 0, 0, 0.5], ["S", "6c", 0, 0, 0.2354]], "relaxed_in": "r²SCAN+rVV10", "starting_structure": "a calculated one from the Alexandria database"}, "values": {"band_gap_eV": 1.67, "gap_type": "indirect", "valence_top_at": "Γ", "conduction_bottom_at": "zone-boundary point k = (0, 0.5, 1)", "least_direct_gap_eV": 2.32, "least_direct_gap_at": "zone-boundary point k = (0, 0.5, 1)", "band_gap_with_spin_orbit_eV": null}, "ground_state": {"method": "r²SCAN+rVV10", "program": "dft", "energy_above_hull_meV_per_atom": 0, "band_gap_eV": 0.34, "band_gap_with_spin_orbit_eV": 0.38, "magnetic_order": "ferromagnetic", "kind_of_order_is_decided_in_this_method": false}, "notes_on_the_results": {"notes": ["Both edges belong to the majority spin.", "The remaining notes are on the crystal's structure and ground state.", "The ground state's moments on plutonium are the spins alone, without the orbital moments that spin–orbit coupling brings. The real moments on plutonium, and their order, may be quite different, or they may vanish.", "The magnetic order is undecided, since an order that lay near or below parallel spins in rougher runs has no final run on this structure.", "The gap depends on the magnetic order: on the k-points of the final runs in r²SCAN+rVV10, an order with opposed spins at +7.2 meV per Pu has a gap about 0.6 eV wider than the given order's.", "A distortion to a lower symmetry strains the crystal by up to 0.7%, which is averaged out in the structure that is given."]}, "run_times": {"this_property": ["HSE06 single point with band energies, 2 runs (4 atoms, 64 k-points, bands at 7 k-points, spin-polarised): 1.8 to 8.9 min each on 16 vCPUs (AMD EPYC).", "PBEsol+U single point, 2 runs (4 atoms, 24 k-points, spin-polarised): 7 to 11 s each on 4 vCPUs (AMD EPYC).", "PBEsol+U search for the lowest filling of the orbitals (4 atoms, 24 k-points, spin-polarised, light settings): 37 s on 4 vCPUs (AMD EPYC).", "Together these used 2.9 vCPU-hours."]}}